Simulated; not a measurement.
{"molecule": "Ru(CO)3(N2)", "what": "How tricarbonyl(dinitrogen)ruthenium ionises, takes up an electron and breaks into ions, in the gas", "formula": "C3N2O3Ru", "ligands": {"CO": "carbonyl", "N2": "dinitrogen"}, "about": "Each species is calculated as one molecule in vacuum, in its lowest form found. Molecules are chosen to fill series, and some have never been made.", "series": ["The ions of M(CO)3(N2), in the gas", "The ions of Ru(CO)3L (L neutral), in the gas", "The ions of Ru(CO)ₙ(N2), in the gas", "Ions by the loss of CO from M(CO)3(N2), in the gas", "Ions by the loss of CO from Ru(CO)3L (L neutral), in the gas", "Ions by the loss of CO from Ru(CO)ₙ(N2), in the gas", "Ions by the loss of N2 from M(CO)3(N2), in the gas", "Ions by the loss of L from Ru(CO)3L (L neutral), in the gas", "Ions by the loss of N2 from Ru(CO)ₙ(N2), in the gas"], "method": {"program": "PySCF 2.15.1, with density fitting. Our own code converges most of its orbitals, by direct minimisation, moves the atoms, and does some of its sums in a faster order.", "structures": "Relaxed in ωB97X-D3(BJ) and def2-TZVP (def2-SVP on C and H past 12 atoms), with core potentials beyond Kr, and with diffuse s and p functions for an anion. Differences of its forces gave the harmonic vibrations. Hirshfeld's charges and spins rest on spherical, spin-restricted Hartree–Fock atoms in their ground configurations, with fractional fillings.", "search": "A neutral's shapes, conformers and spins were searched with the learned potential OrbMol-v2, and then with DFT. Each ion was relaxed in its likely spins, first in def2-SVP, from the neutral's structure, from forms that the potential proposed and, with up to 8 atoms, from stretched and bent ones. It's the lowest form that any start reached, even if its bonds changed. Other isomers weren't searched for, and may lie lower. For Ru(CO)3(N2)⁻, a low form with other bonds that the search had passed over was then tried in ωB97M-V. Whatever its spin, such a further form is given only if, with the shared terms, it's over 0.05 eV below the first in ωB97M-V, and below it in another functional too.", "energies": "Differences of single points on those structures, with all electrons and scalar relativity (X2C), in x2c-TZVPPall with diffuse s, p and d functions (on H, x2c-TZVPall with a diffuse s). Each electronic state is the lowest found in ωB97X-D3(BJ), and the other methods start from it. Open shells are unrestricted, and so is a singlet where that was found to lower it. The main method is ωB97M-V, whose VV10 term is added after convergence, and B2GP-PLYP is a double hybrid. Each species has the spin that is lowest in ωB97M-V, unless all three other functionals put another lower. PBE0, and r²SCAN more so, tend to spread a hole or an extra electron too widely, which makes such ions too stable. An anion counts only if it holds its electron, in ωB97M-V and at its own structure, since the energy of one that doesn't depends on the basis.", "CCSD(T)": "On BHandHLYP's determinant of the same state, in x2c-QZVPPall with diffuse s to f functions (on H, x2c-TZVPPall with diffuse s and p). The empty orbitals are cut to the natural ones with fillings over about 10⁻⁴, and MP2 adds the rest. The valence is correlated, with the outer core of groups 1 to 12 and the filled d shell of groups 13 and 14. It isn't extrapolated to a complete basis.", "shared_terms": "Every method's value includes the same spin–orbit shift, from two-component X2C with Boettger's screening, in a split-valence basis, with 30% exact and 70% non-collinear Slater exchange, whose spin part is scaled where a transition metal's spin would otherwise change. In tests that scaling itself lowered a state by up to 0.14 eV (2% of an ionisation energy), and which states had it isn't recorded. The shift can also miss much of a degenerate level's lowering, which matters most in small radicals of heavy metals. Adiabatic values and thresholds are for 0 K, with the same unscaled zero-point energies. Vertical ones have none. An affinity is positive where the anion lies below the neutral.", "neutrals_whose_search_was_refined_in_PBE0-D3(BJ)_in_dft": ["Ru(CO)3(N2)", "CO", "Ru(CO)3", "N2"]}, "checks_against_measurements": ["On 24 measured vertical ionisation energies of transition metals' compounds (d⁰ and d¹⁰ halides and oxides, metallocenes and two carbonyls), ωB97M-V is off by a mean of 0.22 eV (2.3%), which passes the limit of 5% that was set beforehand, as do its trends. It had no case like this one, so this counts as unchecked.", "On 23 measured adiabatic ionisation energies of transition metals' compounds (small oxides, carbonyls, Cp compounds and three monofluorides), ωB97M-V is off by a mean of 0.22 eV (2.9%), which passes the limit of 5% that was set beforehand, as do its trends. It had no case like this one, so this counts as unchecked.", "On 36 measured adiabatic electron affinities of transition metals' compounds (mostly oxides and carbonyls, with only two halides), ωB97M-V is off by a mean of 0.20 eV (9.8%), which passes the limit of 12% that was set beforehand, as do its trends. It had no case like this one, so this counts as unchecked.", "On 14 measured vertical detachment energies (two thirds of them of metal halides' closed-shell anions), ωB97M-V is off by a mean of 0.13 eV (2.7%), but that is too few to judge. It gave no value for 1 more. Its mean signed error is -2.0%, and its largest is 0.22 eV. Its differences between related molecules are 17% off, and 5 of the 5 that are clearly not zero have the right sign. The other methods' mean errors are PBE0-D3(BJ) 11.1% on 14, r²SCAN-D4 15.0% on 14, B2GP-PLYP-D3(BJ) 5.4% on 14, CCSD(T) 1.2% on 14.", "On 16 measured thresholds of dissociative ionisation (of halomethanes, three hydrides and three carbonyls), ωB97M-V is off by a mean of 0.25 eV (2.1%), which passes the limit of 3% that was set beforehand, as do its trends. It had no case like this one, so this counts as unchecked.", "Vertical affinities and the other thresholds have no check of their own."], "check_of_the_search": "120 of these molecules, of up to 25 atoms, were drawn at random and calculated again from other starts, with twice the search. Of 63 main-group ones, 59 kept their ionisation energies and adiabatic affinity within 0.05 eV (about 0.5% of an ionisation energy), and in 1 a value changed by over 0.2 eV or only one search found the ion. Of 57 with a transition metal, 54 kept their ionisation energies and adiabatic affinity within 0.05 eV (about 0.5% of an ionisation energy), and in none a value changed by over 0.2 eV or only one search found the ion.", "check_in_a_second_code": "Psi4 1.11 repeated ωB97M-V's single points for 56 small molecules drawn at random, from its own first guess and with no search for the electronic state. Of 99 adiabatic ionisation energies and affinities, 88 agree within 0.02 eV (about 0.2% of an ionisation energy, or 1% of an affinity), and 9 differ by over 0.1 eV. In 8 of those Psi4's total energies are the higher, as they would be if it stopped in a higher state. The median difference is 0.3 meV. ", "doubts": ["Some of these results are doubtful; see the notes after them."], "ionisation": {"vertical_ionisation_energy": {"eV": {"ωB97M-V": 7.86, "PBE0-D3(BJ)": 8.08, "r²SCAN-D4": 8.25, "B2GP-PLYP-D3(BJ)": 8.38, "CCSD(T)": 8.12}, "agreement": "They agree on its sign, and span 0.52 eV (7% of ωB97M-V's).", "of_which_eV": {"spin–orbit": -0.02}}, "adiabatic_ionisation_energy": {"eV": {"ωB97M-V": 7.01, "PBE0-D3(BJ)": 7.36, "r²SCAN-D4": 7.62, "B2GP-PLYP-D3(BJ)": 7.68, "CCSD(T)": 7.37}, "agreement": "They agree on its sign, and span 0.67 eV (10% of ωB97M-V's).", "of_which_eV": {"zero-point": 0.01, "spin–orbit": -0.01}}, "the_ion's_relaxation_from_the_neutral's_structure_in_ωB97M-V_eV": -0.87, "the_orbital_that_is_emptied_in_ωB97M-V": {"percent_on": {"Ru 4d": 78, "Ru 5s": 10, "C 2p": 6, "O 2p": 5}, "rms_radius_Å": 1.4, "without_that_electron_it_is_a": "doublet"}}, "attachment": {"vertical_electron_affinity": {"eV": {"ωB97M-V": 1.02, "PBE0-D3(BJ)": 1.23, "r²SCAN-D4": 1.36, "B2GP-PLYP-D3(BJ)": 1.09, "CCSD(T)": 1.01}, "agreement": "They agree on its sign, and span 0.35 eV (34% of ωB97M-V's).", "of_which_eV": {"spin–orbit": 0.0}}, "adiabatic_electron_affinity": {"eV": {"ωB97M-V": 1.34, "PBE0-D3(BJ)": 1.63, "r²SCAN-D4": 1.86, "B2GP-PLYP-D3(BJ)": 1.66, "CCSD(T)": 1.44}, "agreement": "They agree on its sign, and span 0.52 eV (39% of ωB97M-V's).", "of_which_eV": {"zero-point": 0.04, "spin–orbit": 0.0}}, "anion's_vertical_detachment_energy": {"eV": {"ωB97M-V": 1.88, "PBE0-D3(BJ)": 2.1, "r²SCAN-D4": 2.24, "B2GP-PLYP-D3(BJ)": 2.12, "CCSD(T)": 1.92}, "agreement": "They agree on its sign, and span 0.36 eV (19% of ωB97M-V's).", "of_which_eV": {"spin–orbit": 0.0}}, "the_ion's_relaxation_from_the_neutral's_structure_in_ωB97M-V_eV": -0.28, "the_extra_electron's_orbital_in_the_relaxed_anion_in_ωB97M-V": {"percent_on": {"C 2p": 30, "Ru 4d": 21, "N 2p": 18, "O 2p": 12, "C 2s": 8, "beyond the free atoms' filled and partly filled shells": 10}, "rms_radius_Å": 2.2, "without_that_electron_it_is_a": "singlet"}}, "breaking": {"a_threshold_is": "The least energy that an electron has to bring, for two parts at rest in their lowest forms. An ion can appear later than that, since no barrier or rate of breaking is calculated, and attachment happens only at the molecule's resonances, which aren't calculated either. A negative threshold means that the step gives out energy. To break a bond into neutrals or an ion pair, an electron usually has to excite the molecule first, which can take several eV more than the energy given. Only the breaks that are listed were calculated, and another, such as one within a ligand or the loss of H2 or HX, may need less.", "breaks": [{"parts": [{"species": "Ru(CO)2(N2)", "name": "dicarbonyl(dinitrogen)ruthenium", "spins": {"Ru(CO)2(N2)": "singlet", "Ru(CO)2(N2)⁺": "doublet", "Ru(CO)2(N2)⁻": "doublet"}, "in_ωB97M-V_eV": {"adiabatic ionisation energy": 7.01, "adiabatic electron affinity": 1.27}}, {"species": "CO", "name": "carbon monoxide", "spins": {"CO": "singlet", "CO⁺": "doublet"}, "in_ωB97M-V_eV": {"adiabatic ionisation energy": 14.21}, "notes": ["No form of CO⁻ was found that holds its electron and lies less than 1 eV above CO, in ωB97X-D3(BJ) and without zero-point energy."]}], "thresholds": [{"bond dissociation energy at 0 K": "Ru(CO)3(N2) → Ru(CO)2(N2) + CO", "eV": {"ωB97M-V": 1.56, "PBE0-D3(BJ)": 1.8, "r²SCAN-D4": 1.91, "B2GP-PLYP-D3(BJ)": 1.78, "CCSD(T)": 1.62}, "agreement": "They agree on its sign, and span 0.35 eV (22% of ωB97M-V's).", "of_which_eV": {"zero-point": -0.09, "spin–orbit": 0.0}}, {"dissociative ionisation": "e⁻ + Ru(CO)3(N2) → Ru(CO)2(N2)⁺ + CO + 2 e⁻", "eV": {"ωB97M-V": 8.57, "PBE0-D3(BJ)": 9.1, "r²SCAN-D4": 9.4, "B2GP-PLYP-D3(BJ)": 9.43, "CCSD(T)": 9.03}, "agreement": "They agree on its sign, and span 0.86 eV (10% of ωB97M-V's).", "of_which_eV": {"zero-point": -0.08, "spin–orbit": -0.01}, "dissociation_energy_of_Ru(CO)3(N2)⁺_into_these_in_ωB97M-V_eV": 1.56}, {"dissociative ionisation": "e⁻ + Ru(CO)3(N2) → Ru(CO)2(N2) + CO⁺ + 2 e⁻", "eV": {"ωB97M-V": 15.77, "PBE0-D3(BJ)": 15.78, "r²SCAN-D4": 15.74, "B2GP-PLYP-D3(BJ)": 15.8, "CCSD(T)": 15.62}, "agreement": "They agree on its sign, and span 0.18 eV (1% of ωB97M-V's).", "of_which_eV": {"zero-point": -0.08, "spin–orbit": 0.0}, "dissociation_energy_of_Ru(CO)3(N2)⁺_into_these_in_ωB97M-V_eV": 8.77}, {"dissociative attachment": "e⁻ + Ru(CO)3(N2) → Ru(CO)2(N2)⁻ + CO", "eV": {"ωB97M-V": 0.29, "PBE0-D3(BJ)": 0.22, "r²SCAN-D4": 0.1, "B2GP-PLYP-D3(BJ)": 0.1, "CCSD(T)": 0.13}, "agreement": "They agree on its sign, and span 0.19 eV (66% of ωB97M-V's).", "of_which_eV": {"zero-point": -0.13, "spin–orbit": 0.0}, "dissociation_energy_of_Ru(CO)3(N2)⁻_into_these_in_ωB97M-V_eV": 1.63}, {"ion pair": "e⁻ + Ru(CO)3(N2) → Ru(CO)2(N2)⁻ + CO⁺ + e⁻", "eV": {"ωB97M-V": 14.5, "PBE0-D3(BJ)": 14.2, "r²SCAN-D4": 13.93, "B2GP-PLYP-D3(BJ)": 14.12, "CCSD(T)": 14.13}, "agreement": "They agree on its sign, and span 0.57 eV (4% of ωB97M-V's).", "of_which_eV": {"zero-point": -0.13, "spin–orbit": 0.0}}]}, {"parts": [{"species": "Ru(CO)3", "name": "tricarbonylruthenium", "spins": {"Ru(CO)3": "singlet", "Ru(CO)3⁺": "doublet", "Ru(CO)3⁻": "doublet"}, "in_ωB97M-V_eV": {"adiabatic ionisation energy": 7.16, "adiabatic electron affinity": 1.58}}, {"species": "N2", "name": "nitrogen", "spins": {"N2": "singlet", "N2⁺": "doublet"}, "in_ωB97M-V_eV": {"adiabatic ionisation energy": 15.95}, "notes": ["No form of N2⁻ was found that holds its electron and lies less than 1 eV above N2, in ωB97X-D3(BJ) and without zero-point energy."]}], "thresholds": [{"bond dissociation energy at 0 K": "Ru(CO)3(N2) → Ru(CO)3 + N2", "eV": {"ωB97M-V": 0.8, "PBE0-D3(BJ)": 0.93, "r²SCAN-D4": 1.0, "B2GP-PLYP-D3(BJ)": 0.97, "CCSD(T)": 0.87}, "agreement": "They agree on its sign, and span 0.20 eV (25% of ωB97M-V's).", "of_which_eV": {"zero-point": -0.07, "spin–orbit": 0.0}}, {"dissociative ionisation": "e⁻ + Ru(CO)3(N2) → Ru(CO)3⁺ + N2 + 2 e⁻", "eV": {"ωB97M-V": 7.96, "PBE0-D3(BJ)": 8.4, "r²SCAN-D4": 8.69, "B2GP-PLYP-D3(BJ)": 8.76, "CCSD(T)": 8.41}, "agreement": "They agree on its sign, and span 0.80 eV (10% of ωB97M-V's).", "of_which_eV": {"zero-point": -0.07, "spin–orbit": -0.01}, "dissociation_energy_of_Ru(CO)3(N2)⁺_into_these_in_ωB97M-V_eV": 0.95}, {"dissociative ionisation": "e⁻ + Ru(CO)3(N2) → Ru(CO)3 + N2⁺ + 2 e⁻", "eV": {"ωB97M-V": 16.75, "PBE0-D3(BJ)": 16.66, "r²SCAN-D4": 16.56, "B2GP-PLYP-D3(BJ)": 16.53, "CCSD(T)": 16.42}, "agreement": "They agree on its sign, and span 0.33 eV (2% of ωB97M-V's).", "of_which_eV": {"zero-point": -0.08, "spin–orbit": 0.0}, "dissociation_energy_of_Ru(CO)3(N2)⁺_into_these_in_ωB97M-V_eV": 9.75}, {"dissociative attachment": "e⁻ + Ru(CO)3(N2) → Ru(CO)3⁻ + N2", "eV": {"ωB97M-V": -0.78, "PBE0-D3(BJ)": -0.88, "r²SCAN-D4": -1.0, "B2GP-PLYP-D3(BJ)": -1.02, "CCSD(T)": -0.92}, "agreement": "They agree on its sign, and span 0.24 eV (31% of ωB97M-V's).", "of_which_eV": {"zero-point": -0.11, "spin–orbit": 0.0}, "dissociation_energy_of_Ru(CO)3(N2)⁻_into_these_in_ωB97M-V_eV": 0.56}, {"ion pair": "e⁻ + Ru(CO)3(N2) → Ru(CO)3⁻ + N2⁺ + e⁻", "eV": {"ωB97M-V": 15.17, "PBE0-D3(BJ)": 14.85, "r²SCAN-D4": 14.56, "B2GP-PLYP-D3(BJ)": 14.55, "CCSD(T)": 14.63}, "agreement": "They agree on its sign, and span 0.62 eV (4% of ωB97M-V's).", "of_which_eV": {"zero-point": -0.12, "spin–orbit": 0.0}}]}], "notes": ["In ωB97M-V the lowest dissociative ionisation here is e⁻ + Ru(CO)3(N2) → Ru(CO)3⁺ + N2 + 2 e⁻, at 7.96 eV. It's the lowest in the other methods too.", "In ωB97M-V the lowest dissociative attachment here is e⁻ + Ru(CO)3(N2) → Ru(CO)3⁻ + N2, at -0.78 eV. It's the lowest in the other methods too."]}, "structures": [{"species": "Ru(CO)3(N2)", "spin": "singlet", "in_ωB97X-D3(BJ)": {"parts": [{"part": "Ru", "count": 1, "Hirshfeld_charge_e": 0.15}, {"part": "CO", "count": 2, "distances_Å": {"Ru–C": 1.918}, "Hirshfeld_charge_e": -0.09}, {"part": "CO", "count": 1, "distances_Å": {"Ru–C": 1.871}, "Hirshfeld_charge_e": -0.05}, {"part": "N2", "count": 1, "distances_Å": {"Ru–N": 2.071}, "Hirshfeld_charge_e": 0.08}], "angles_degrees": {"C–Ru–C": [89, 143], "C–Ru–N": [93, 174]}, "zero_point_energy_eV": 0.9, "atoms_Å": "Ru 0.000 0.000 0.000; C -0.944 -1.445 -0.834; O -1.461 -2.406 -1.169; C -1.535 0.377 1.000; O -2.475 0.637 1.590; C 1.060 0.452 1.532; O 1.650 0.539 2.505; N 1.661 -0.239 -1.214; N 2.528 -0.329 -1.874"}}, {"species": "Ru(CO)3(N2)⁺", "spin": "doublet", "⟨S²⟩_in_ωB97M-V": 0.75, "spins_relaxed": ["doublet", "quartet"], "starts_relaxed": {"by the learned potential": 22, "by DFT": 4}, "in_ωB97X-D3(BJ)": {"parts": [{"part": "Ru", "count": 1, "Hirshfeld_charge_e": 0.43, "Hirshfeld_spin": 0.97}, {"part": "CO", "count": 2, "distances_Å": {"Ru–C": 2.003}, "Hirshfeld_charge_e": 0.14, "Hirshfeld_spin": 0.01}, {"part": "CO", "count": 1, "distances_Å": {"Ru–C": 1.921}, "Hirshfeld_charge_e": 0.11, "Hirshfeld_spin": 0.01}, {"part": "N2", "count": 1, "distances_Å": {"Ru–N": 2.117}, "Hirshfeld_charge_e": 0.17, "Hirshfeld_spin": 0.01}], "angles_degrees": {"C–Ru–C": [89, 178], "C–Ru–N": [91, 180]}, "zero_point_energy_eV": 0.908, "atoms_Å": "Ru 0.000 0.000 0.000; C -1.097 -1.138 -1.230; O -1.732 -1.770 -1.905; C -1.605 0.463 0.949; O -2.545 0.731 1.507; C 1.044 1.148 1.268; O 1.608 1.794 1.990; N 1.767 -0.509 -1.048; N 2.677 -0.772 -1.588"}}, {"species": "Ru(CO)3(N2)⁻", "spin": "doublet", "⟨S²⟩_in_ωB97M-V": 0.76, "starts_relaxed": {"by the learned potential": 18, "by DFT": 3}, "in_ωB97X-D3(BJ)": {"parts": [{"part": "Ru", "count": 1, "Hirshfeld_charge_e": 0.05, "Hirshfeld_spin": 0.35}, {"part": "CO", "count": 2, "distances_Å": {"Ru–C": 1.885}, "Hirshfeld_charge_e": -0.3, "Hirshfeld_spin": 0.11}, {"part": "CO", "count": 1, "distances_Å": {"Ru–C": 1.862}, "Hirshfeld_charge_e": -0.28, "Hirshfeld_spin": 0.21}, {"part": "N2", "count": 1, "distances_Å": {"Ru–N": 2.028}, "Hirshfeld_charge_e": -0.17, "Hirshfeld_spin": 0.23}], "angles_degrees": {"C–Ru–C": [93, 125], "C–Ru–N": [101, 149]}, "zero_point_energy_eV": 0.856, "atoms_Å": "Ru 0.000 0.000 0.000; C -1.636 -0.639 0.683; O -2.703 -1.004 0.962; C -0.585 1.766 -0.061; O -0.994 2.851 -0.141; C 0.483 -0.023 -1.821; O 0.628 -0.036 -2.974; N 1.280 -1.387 0.742; N 1.950 -2.190 1.111"}}], "notes_on_the_results": {"doubts": ["ωB97M-V is 0.55 eV from CCSD(T) for e⁻ + Ru(CO)3(N2) → Ru(CO)3⁻ + N2⁺ + e⁻ (and over 0.35 eV for the adiabatic ionisation energy and 3 more thresholds), so the main value is unsure.", "CCSD(T) is unsure, since its triples move it by 0.65 eV for e⁻ + Ru(CO)3(N2) → Ru(CO)2(N2)⁺ + CO + 2 e⁻ (and over 0.6 eV for 1 more threshold)."]}, "run_times": ["ωB97X-D3(BJ) relaxations of a neutral species, with its vibrations, and its single points in four functionals and with spin–orbit coupling, and its ions at that structure, its Hartree–Fock orbitals and its dipole in small fields, in PySCF, 3 runs (7 to 9 atoms): 839 to 1,448 s each on 8 vCPUs (AMD EPYC).", "CCSD(T) in a quadruple-zeta basis, in PySCF, 6 runs (9 atoms): 937 to 10,893 s each on 32 vCPUs (AMD EPYC, Intel Xeon).", "search over the ions' shapes, conformers and spins, with the learned potential OrbMol-v2, 3 runs (7 to 9 atoms): 23 to 31 s each on 4 vCPUs (AMD EPYC).", "ωB97X-D3(BJ) relaxations of a cation, with its vibrations, and its single points in four functionals and with spin–orbit coupling, in PySCF, 3 runs (7 to 9 atoms): 651 to 1,499 s each on 8 vCPUs (AMD EPYC, Intel Xeon).", "ωB97X-D3(BJ) relaxations of an anion, with its vibrations, and its single points in four functionals and with spin–orbit coupling, in PySCF, 3 runs (7 to 9 atoms): 928 to 2,094 s each on 8 vCPUs (Intel Xeon).", "ωB97X-D3(BJ) relaxations of an anion, with a single point in ωB97M-V, in PySCF (9 atoms): 107 s on 8 vCPUs (AMD EPYC).", "search over shapes, conformers and spins, with the learned potential OrbMol-v2 (7 atoms): 21 s on 4 vCPUs (AMD EPYC).", "CCSD(T) in a quadruple-zeta basis, in PySCF, 12 runs (7 atoms): 481 to 5,005 s each on 16 vCPUs (AMD EPYC, Intel Xeon).", "ωB97X-D3(BJ) relaxations of a neutral species, with its vibrations, and its single points in four functionals and with spin–orbit coupling, and its ions at that structure, its Hartree–Fock orbitals and its dipole in small fields, in PySCF, 2 runs (2 atoms): 21 to 27 s each on 4 vCPUs (AMD EPYC).", "CCSD(T) in a quadruple-zeta basis, in PySCF, 4 runs (2 atoms): 7 to 13 s each on 4 vCPUs (AMD EPYC).", "ωB97X-D3(BJ) relaxations of a cation, with its vibrations, and its single points in four functionals and with spin–orbit coupling, in PySCF, 2 runs (2 atoms): 26 to 27 s each on 4 vCPUs (AMD EPYC).", "ωB97X-D3(BJ) relaxations of an anion, in PySCF, 2 runs (2 atoms): 14 s each on 4 vCPUs (AMD EPYC)."]}